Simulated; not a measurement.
{"formula": "TiGeO4", "space_group": "Cmmm", "property": "point defect", "of": {"defect": "interstitial Ge"}, "method": {"name": "DD-RSH-CAM supercell at one k-point, with the atoms held where r²SCAN left them after a search in PBEsol, and corrected for its size", "program": "Our DFT code for the hybrid's energies, with VASP 6.6.1 for the search and the defect's orbitals, our DFT code for the band gap and the permittivities, and pydefect 0.10.1 for the correction", "known_error": "This sort of defect wasn't checked systematically, but donors' levels deeper than 0.1 eV were 0.4 eV from measured ones on average, and anion vacancies' 0.2 eV. Those checks against measurement, and any on this hybrid's levels in the notes, took its energies from VASP, and weren't repeated with our DFT code's, which are used here."}, "notes": ["Charges from +4 to 0 were calculated, in a supercell of 78 atoms whose images lie 9.5 Å apart. There, at one mean-value k-point, away from Γ, VASP relaxed 18 defect structures with PBEsol, and then, with r²SCAN, the best at each charge that the defect held. A relaxation stops, often at its first step in the second functional, once it is predicted to gain under 4 meV more in the first or 8 meV in the second, and that gain is counted. One that runs out of steps may have up to 50 meV left. The size correction (after Kumagai and Oba) uses a static permittivity of 23 to 109 by axis.", "Each charge's spin was chosen at a k-point that splits degenerate levels, and in PBEsol unless another came close there, so a higher one may be the true one. Only its likeliest places were calculated, so a lower one may have been missed. Only the nearest neighbours are listed, so longer bonds may be left out.", "The remaining notes are on the crystal's structure and ground state.", "The gap in r²SCAN is typically 20 to 30% too narrow, by our tests."], "caution": "Some of these results are doubtful; see the notes after them.", "values": {"host_band_gap_eV": 3.89, "stable_charges": null, "transition_levels": [{"charges": "+4/+3", "above_valence_band_eV": 3.3, "below_conduction_band_eV": 0.58}, {"charges": "+3/+2", "above_valence_band_eV": null, "below_conduction_band_eV": null}, {"charges": "+2/+1", "above_valence_band_eV": null, "below_conduction_band_eV": null}, {"charges": "+1/0", "above_valence_band_eV": null, "below_conduction_band_eV": null}]}, "structure": {"cell": {"a": 6.384, "b": 6.42, "c": 2.894}, "sites": [["Ti", "2a", 0, 0, 0], ["Ge", "2c", 0.5, 0, 0.5], ["O", "4h", 0.2002, 0, 0.5], ["O", "4i", 0, 0.3098, 0]], "relaxed_in": "r²SCAN", "starting_structure": "a calculated one, made by putting other elements into a structure from the Materials Project or the Crystallography Open Database and relaxing it with the learned potential PET-OMat"}, "ground_state": {"method": "r²SCAN", "program": "our DFT code", "energy_above_hull_meV_per_atom": 15, "magnetic_order": "none"}, "notes_on_the_results": {"notes": ["VASP then ran DD-RSH-CAM on two of the defect's structures and on the perfect cell, with the atoms held. Those are the states that were stable in r²SCAN or might become so, and the hybrid hasn't tested any other charge. The valence-band top is the perfect cell's highest level, moved by r²SCAN's step from its k-point to the true top, and the gap of 3.9 eV is DD-RSH-CAM's by our DFT code. DD-RSH-CAM's share of exact exchange falls from 100% at short range to 19% at long range, which is the inverse of the crystal's electronic permittivity, and is half way between at 0.3 Å. Where a band edge is made of d levels whose shell isn't full, DD-RSH-CAM's gap can be far too wide: by 1 to 3 eV in the monoxides from MnO to NiO (Liu et al., 2020, J. Phys.: Condens. Matter 32, 015502). In our tests it is 0.7 eV too wide in TiO₂, whose shell is empty, and in LiCoO₂, whose cobalt has no moment, it is 6.5 eV where HSE06 gives 4.2. Our DFT code then ran each of VASP's DD-RSH-CAM supercells again, with its own PAW files, starting from VASP's spins, and sought no other spin. The hybrid's energies and forces, the potentials for its size corrections and the perfect cell's levels are all our DFT code's. VASP's runs give only the shapes and heights of the defect's orbitals, which decide whether a state counts, and the atoms' shares of the spin.", "As the Fermi level rises through the gap, the defect's charge seems to go from +4 to +3, then +2, then +1, then 0. (+4/+3) lies 3.30 eV above the valence-band top and 0.58 eV below the conduction-band bottom. (+3/+2) isn't settled: at a charge of +2, a further electron may well be held like the one before it, but this method can't show by how much. (+2/+1) isn't settled: at a charge of +2, a further electron may well be held like the one before it, but this method can't show by how much. (+1/0) isn't settled: at a charge of +1, a further electron may well be held like the one before it, but this method can't show by how much. It isn't known whether the defect can turn negative.", "Counting from the valence-band top, the study from r²SCAN's energies, in HSE06's gap of 2.9 eV, has (+4/+3) at 2.39 eV; (+3/+2) not settled; (+2/+1) not settled; (+1/0) not settled. That puts (+4/+3) 0.50 eV below HSE06's conduction-band bottom. That study's energy at a charge of +3 isn't plain r²SCAN's, whose self-interaction tends to spread a carrier. The trapped electron's energy is taken from its orbital, as calculated in the same structure without that carrier. Not all of that study's levels are settled. That study's figures are by VASP.", "At a charge of +3, with one unpaired electron and 80% of the atoms' spin on two Ti, it has 6 O at 1.81 to 1.93 Å. At a charge of +4, it has 6 O at 1.79 to 1.92 Å.", "At a charge of +3, DD-RSH-CAM leaves a force of 1.1 eV/Å, net of any in the perfect cell, on an atom, so that state might gain up to some tenths of an eV by relaxing. With self-interaction taken out, the study in r²SCAN traps an electron 0.50 eV from the conduction-band bottom, at a charge of +3. Methods can differ by half an eV or more on such a carrier, even on one structure."]}, "run_times": {"this_property": ["Our DFT code, r²SCAN DFPT permittivity and Born charges with their ground state (6 atoms, 252 k-points, further k-points of its own for the field's response): 15 s on 4 vCPUs (AMD EPYC 9R45).", "Our DFT code, RPA@r²SCAN dielectric matrix at one q-point with its ground state (6 atoms, 8 k-points, 532 empty bands, 150 eV screening cutoff): 6 s on 4 vCPUs (AMD EPYC).", "Our DFT code, DD-RSH-CAM single point (6 atoms, 200 k-points): 18 s on 16 vCPUs (AMD EPYC).", "Our DFT code, DD-RSH-CAM's screened stand-in single point with band energies (6 atoms, 200 k-points, bands at 1 k-point): 29 s on 16 vCPUs (AMD EPYC).", "Our DFT code, r²SCAN single point (6 atoms, 144 k-points): 5 s on 4 vCPUs (Intel Xeon 6975P-C).", "Our DFT code, HSE06 single point with band energies (6 atoms, 200 k-points, bands at 1 k-point): 20 s on 16 vCPUs (Intel Xeon).", "Our DFT code, r²SCAN single point with band energies (6 atoms, 432 k-points, bands at 4 k-points): 5 s on 4 vCPUs (AMD EPYC 9R45).", "Our DFT code, r²SCAN DFPT Γ-point phonons, permittivity and Born charges with their ground state (6 atoms, 252 k-points, further k-points of its own for the field's response): 43 s on 4 vCPUs (Intel Xeon 6975P-C).", "Our DFT code, r²SCAN DFPT Γ-point phonons with their ground state (6 atoms, 1,000 k-points): 91 s on 4 vCPUs (Intel Xeon Platinum 8488C).", "pydefect, finite-size charge corrections, 22 runs: 2 to 4 s each on 4 vCPUs, summing to 62 s.", "Our DFT code, DD-RSH-CAM single point of a supercell, 3 runs (1 k-point): from 2.2 min (78 atoms) to 18 min (79 atoms, spin-polarised) on 4 vCPUs (Intel Xeon), summing to 23 min.", "Its runs, timed or not, include those on the perfect crystal, and the semilocal search for the defect's structures."]}}